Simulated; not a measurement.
{"formula": "NaFeMo2O8", "space_group": "C2/c", "property": "surface energy and band edges", "of": {"face": "(1 0 -2)", "termination": "O, with O at 0.66 Å beneath it as cut"}, "method": {"name": "r²SCAN+U (U = 2.5 eV on Fe and 2.7 eV on Mo) on a slab", "program": "dft", "known_error": "Magnets with a gap are untested, and on ten faces of other crystals ionisation energies were on average 0.8 eV too low in r²SCAN and 0.4 eV off in HSE06, and up to 1.7 and 1.1 too low. No slab in those tests had a U."}, "notes": ["The slab was started in the crystal's magnetic order, and no other was tried at the face.", "The band edges are the crystal's own, and leave out the face's states in the gap.", "The moments are sizes, for each element's outermost atoms, however deep those lie. Each is within a sphere whose radius is about 0.4 of its atom's shortest bond, so a change in that bond at the face changes the value by that alone.", "The cut isn't flat, but goes round some atoms.", "The cut breaks 6.4 Na–O (2.38 to 2.42 Å) and 3.2 Fe–O (1.98 Å) bonds per nm², for the two new faces together.", "With a U, the d or f electrons at a face may have several states, and no other was sought.", "The slab is bare and stoichiometric. A learned potential (PET-OMat) chose its cut and starting positions, from which r²SCAN+U relaxed it, with its middle held. A reconstruction may have been missed.", "The remaining notes are on the crystal's structure and ground state.", "In our tests on oxides, the gap in r²SCAN with a U missed measured ones by 0.5 eV on average, and was about as often too wide as too narrow.", "r²SCAN+U can choose the wrong magnetic order, or give one to a crystal that really has none."], "structure": {"cell": {"a": 9.894, "b": 5.265, "c": 13.617, "beta": 91.03}, "sites": [["Na", "4e", 0, 0.0755, 0.25], ["Fe", "4a", 0, 0, 0], ["Mo", "8f", 0.1778, 0.4644, 0.6194], ["O", "8f", 0.0792, 0.1773, 0.6182], ["O", "8f", 0.103, 0.317, 0.0369], ["O", "8f", 0.1512, 0.1002, 0.4148], ["O", "8f", 0.1723, 0.3976, 0.2339]], "relaxed_in": "r²SCAN+U (U = 2.5 eV on Fe and 2.7 eV on Mo)", "starting_structure": "a calculated one from the Materials Project", "slab": {"atoms": 288, "thickness_A": 17.0, "surface_cell": {"a": 10.53, "b": 24.39, "gamma": 77.5}}}, "values": {"surface_energy_J_per_m2": 0.33, "ionisation_energy_eV": 8.01, "electron_affinity_eV": 5.2, "gap_at_face_eV": 2.5, "filled_surface_states_above_valence_top_eV": 0.31, "tensile_surface_stress_averaged_over_directions_N_per_m": 0.6, "outer_atoms_move_out_from_slab_middle_A": {"O": -0.28}, "moment_within_spheres_of_topmost_atoms_μB": {"Fe": 3.93}, "their_moment_within_spheres_in_the_crystal_μB": {"Fe": 4.02}}, "ground_state": {"method": "r²SCAN+U", "program": "dft", "energy_above_hull_meV_per_atom": 2, "magnetic_order": "antiferromagnetic"}, "notes_on_the_results": {"notes": ["A calculation of the band edges in HSE06 failed."]}, "run_times": {"this_property": ["The learned potential PET-OMat, first guess at the structure, which DFT may not use (96 atoms): 17 s on 4 vCPUs (Intel Xeon).", "The learned potential PET-OMat, screening and relaxations of candidate slabs, 6 runs: from 9 s (at most 96 atoms) to 21 min (at most 200 atoms, 8 faces) on 16 vCPUs (AMD EPYC), summing to 42 min.", "r²SCAN+U relaxation in a fixed cell, 3 runs (spin-polarised, cell with vacuum): from 2.9 min (96 atoms, 4 k-points, 8 steps) to 7.1 min (192 atoms, 4 k-points, 7 steps) on 16 vCPUs (AMD EPYC), summing to 15 min.", "r²SCAN+U relaxation in a fixed cell, 2 runs (288 atoms, spin-polarised, cell with vacuum): 6.3 min (2 k-points, 7 steps) and 7.3 min (4 k-points, 6 steps) on 32 vCPUs (AMD EPYC).", "r²SCAN+U single point, 10 runs (spin-polarised): from 29 s (96 atoms, 2×2×2 k-mesh) to 7.5 min (288 atoms, 4 k-points, cell with vacuum) on 16 vCPUs, summing to 27 min.", "r²SCAN+U single point with band energies, 3 runs (spin-polarised): from 29 s (96 atoms, 9 k-points, bands at 1 k-point) to 19 min (288 atoms, 4 k-points, bands at 14 k-points, cell with vacuum) on 16 vCPUs (AMD EPYC), summing to 37 min.", "HSE06 single point with band energies (96 atoms, 3 k-points, bands at 1 k-point, spin-polarised): 1.9 min on 32 vCPUs (AMD EPYC).", "HSE06 single point (192 atoms, 2 k-points, spin-polarised, cell with vacuum): 15 min on 16 vCPUs (AMD EPYC).", "HSE06 single point, out of memory (192 atoms, 2 k-points, spin-polarised, cell with vacuum): 49 s on 16 vCPUs (Intel Xeon).", "Together these used 45 vCPU-hours.", "These runs were for 3 cuts of its faces together."]}}